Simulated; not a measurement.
{"property": "core-level binding energies and their shifts (XPS)", "surface": "hydroxylated monoclinic HfO₂(-111), with 2.3 terminal OH and 2.3 bridging OH per nm²", "species": "BuSH (butanethiol), adsorbed whole. Its S is bonded to 1 Hf of the surface. It donates 1 hydrogen bond.", "structure_from": "r²SCAN+rVV10 in our DFT code relaxed it, after a search with a learned potential. It's the lowest structure found in which the adsorbate stays whole, and its reactions, which may lead lower, weren't searched for. In that functional it lies at -1.26 eV from the clean slab and the free adsorbate.", "series": ["Core levels after adsorption of H2S and the thiols, RSH, on hydroxylated monoclinic HfO₂(-111), with 2.3 terminal OH and 2.3 bridging OH per nm², changing the group R", "Core levels after adsorption of butyl compounds, BuX, on hydroxylated monoclinic HfO₂(-111), with 2.3 terminal OH and 2.3 bridging OH per nm², changing the head group X", "Core levels after adsorption of BuSH on hydroxylated crystalline oxides, changing the oxide", "Core levels after adsorption of BuSH on the metals, nitrides and oxides that meet in selective deposition, changing the surface", "Core levels after adsorption of BuSH on monoclinic HfO₂(-111), changing how the surface is ended"], "slab": "The slab was cut from the bulk crystal, with 3 trilayers, of which the lowest is held. Water was split on it, at places that were sought with the learned potential PET-MAD and ranked in r²SCAN+rVV10. Its back has the same ending, which is held too. Here its cell has 22 H, 78 O, 36 Hf, 4 C and S in all, on 1.31 nm², which makes 0.76 of the added species per nm². A terminal OH can lean over to bridge two Hf at almost no change of energy, so an adsorbate can move it. On the like face of ZrO₂ every OH is bridging.", "definition": "A binding energy is the energy that takes one electron out of that atom's core shell, with the other electrons relaxed and the nuclei held, as in the main line of an X-ray photoelectron spectrum (XPS). It counts from the clean face's vacuum level, with the substrate's own lines held where they are on the clean face, as spectra are aligned in practice. A measured spectrum counts from the sample's Fermi level, and so lies several eV lower, so it's the distances between the lines here, the substrate's included, that compare with one. A shift is this line less the other, so that a positive one is a higher binding energy. Its initial-state part is the change in the depth of the shell's Kohn–Sham level without a hole, and its final-state part is the rest, which is negative where the hole is better screened. Satellites, multiplets and vibrations are left out.", "method": "Plane-wave PAW DFT in VASP 6.6.1, in r²SCAN, HSE06 and PBEsol, all on that one structure, with a cutoff of 450 eV, real-space projectors, Gaussian smearing of 0.05 eV, the Γ point, and the Coulomb kernel cut off across the vacuum. The PAW files are H, O, Hf_sv_GW, C and S_GW. Each energy is the difference of two self-consistent total energies, with and without the hole (ΔSCF). The hole is spherical and has no spin, and the rest of the core is frozen. The runs have no spin. The electron leaves the slab. Our own classical correction turns the thin slab, with a hole in every cell, into a thick solid with one hole. It treats the hole as a charge in a layered dielectric (after Komsa and Pasquarello, Phys. Rev. Lett. 110, 095505, 2013), whose permittivity is the slab's own answer to a field in r²SCAN. With a hole the bands' fillings are held, with few or no empty bands, so VASP's warnings of too few bands and of their order are expected. The energy is minimised until a step gains under 3 meV, or for at most 16 steps (twice, if those still gain over 30), in PBEsol from the ground state's orbitals, and then in each other functional from the last one's. That aims at the state which grows out of the ground state, though where the hole pulls an empty level down, electrons can drift into it. Charges are Bader's, from critic2, and count the hole's own. They're only a rough guide to a shift, since a hole makes its atom's basin swell, and the border between two atoms of one element moves easily. So a species' gain of Bader electrons overstates what the hole draws from the slab, most of all where its atom is bonded to the surface. A bond here is a distance within about 0.4 Å of the sum of two covalent radii.", "scale": "The calculation gives only differences, so each functional is made to match one measured line of each element, which no shift depends on: S 2p3/2 at 170.2 eV in H2S gas (as given by Jolly, 1980); C 1s at 290.84 eV in CH4 gas (as given by Wang and Chong, 2025); Hf 4f7/2 at 14.2 eV from the Fermi level in hafnium (as given by the X-Ray Data Booklet), with HSE06 made to match r²SCAN on HfCl4 gas instead; O 1s at 539.9 eV in H2O gas (as given by Ozaki et al., 2016). ", "known_errors": "Our lab check was on OH, water and small molecules on oxides, half of them on TiO₂. r²SCAN missed 14 measured shifts between two lines of one element in one sample by 0.30 eV on average, or 11% of their mean size (HSE06 by 0.31 eV and PBEsol by 0.29 eV), and by 1.1 at most, and had the right sign in 14 of the 14 of 0.2 eV or more. It missed 4 distances between lines of unlike elements by 0.34 eV on average, or 0.16% (HSE06 by 0.26 eV and PBEsol by 0.53 eV), and by 0.5 at most. That met our own marks. It had no case like this one, with such a species on this sort of substrate, so these values' errors may be larger. A transition metal's own line in a compound is less sure: r²SCAN missed 6 measured shifts of Ti, Cr, Fe and Co between gases by 0.45 eV on average, or 18% (HSE06 by 0.30 eV). The scale of Hf is set in a metallic crystal, and carries over to other materials less well. On such scales r²SCAN's binding energies of gases were off from measurements by -0.1 to +0.1 eV for Sn, -1.2 to -0.3 eV for Ti, -1.1 to -0.3 eV for Cr, +0.3 to +0.4 eV for Fe and +0.2 to +0.9 eV for Co (at most 0.3%), and no other element was tested. A distance between such a line and another element's has that error too, and shifts between like compounds should be surer. On the molecules by which we chose the PAW files, r²SCAN's shifts differed on average from those of all-electron PySCF, whose whole core relaxes, by 0.29 eV for S (6%; 6 molecules; 0.05 eV in the final-state part alone), 0.05 eV for C (1%; 10 molecules; 0.03 eV in the final-state part alone), 0.04 eV for Hf (2%; 3 molecules; 0.25 eV in the final-state part alone) and 0.03 eV for O (2%; 8 molecules; 0.05 eV in the final-state part alone). In tests on a few insulators and semiconductors, a line moved by 0.03 eV on average and 0.16 at most with the holes twice as far apart, at the same coverage (21 holes, in PBEsol); by 0.03 eV on average and 0.10 at most with a thicker slab (9 holes, in PBEsol); by 0.01 eV on average and 0.08 at most with a finer k-mesh (15 holes, in PBEsol); by 0.03 eV on average and 0.13 at most with a cutoff of 600 eV and exact projectors (9 holes, in r²SCAN). Between our thin slabs of one compound, the distance of the substrate's own lines from each other varies by up to about 0.4 eV (0.7 in SrTiO₃). No shift of a surface species from a free molecule was checked against measurements, and such a one also has the error of the face's vacuum level. The lines are for this coverage, and include the field of the species in the other cells. In three PBEsol tests outside metals, a quarter of the coverage moved a line by 0.14 to 0.37 eV, or 14 to 27% of the species' change to the vacuum level. A line also depends on its structure: bonds 0.02 Å shorter moved one molecule's Hf 4f by 0.22 eV.", "substrate": {"about": "Its own lines are of a hole on one atom near the clean slab's middle, which is only 5 Å under its outermost atoms, moved by their initial-state shifts to the mean of that element's atoms there.", "binding_energy_eV": {"Hf 4f7/2": {"r²SCAN": 21.33, "HSE06": 21.31, "PBEsol": 20.97}, "O 1s": {"r²SCAN": 535.2, "HSE06": 535.2, "PBEsol": 535.35}}, "standard_deviation_of_those_atoms'_levels_in_r²SCAN_eV": {"Hf": 0.05, "O": 0.21}, "electronic_permittivity_in_the_slab's_middle_in_r²SCAN": 4.5, "change_of_the_vacuum_level_from_the_clean_face's_in_r²SCAN_eV": -0.3}, "lines": [{"line": "S 2p3/2", "atom": "S1", "which_is": "S in BuSH, bonded to H and C, and to Hf of the surface", "atoms_like_it_with_itself": 1, "bond_lengths_ang": {"H": [1.37], "C": [1.82], "surface Hf": [2.85]}, "hydrogen_bonds": ["donated to O, 1.87 Å from the H"], "height_over_the_clean_face's_outermost_heavy_atom_ang": 1.0, "binding_energy_eV": {"r²SCAN": 168.23, "HSE06": 168.3, "PBEsol": 168.22}, "shifts": [{"from": "free BuSH's S bonded to H and C", "eV": {"r²SCAN": -0.81, "HSE06": -0.77, "PBEsol": -0.87}, "initial-state_part_in_r²SCAN_eV": 0.75, "final-state_part_in_r²SCAN_eV": -1.56}], "in_r²SCAN": {"bader_charge_without_and_with_the_hole_e": [-0.17, -0.14], "species'_gain_of_bader_electrons_with_the_hole": 0.21, "correction_for_the_hole's_images_already_included_eV": 2.68}}, {"line": "C 1s", "atom": "C2", "which_is": "C in BuSH, bonded to 2 H, C and S", "atoms_like_it_with_itself": 1, "bond_lengths_ang": {"H": [1.09, 1.09], "C": [1.52], "S": [1.82]}, "height_over_the_clean_face's_outermost_heavy_atom_ang": 1.7, "binding_energy_eV": {"r²SCAN": 290.51, "HSE06": 290.57, "PBEsol": 290.48}, "shifts": [{"from": "free BuSH's C bonded to 2 H, C and S", "eV": {"r²SCAN": -0.77, "HSE06": -0.74, "PBEsol": -0.85}, "initial-state_part_in_r²SCAN_eV": 0.49, "final-state_part_in_r²SCAN_eV": -1.26}], "in_r²SCAN": {"bader_charge_without_and_with_the_hole_e": [-0.06, -1.07], "species'_gain_of_bader_electrons_with_the_hole": 0.14, "correction_for_the_hole's_images_already_included_eV": 2.76}}, {"line": "C 1s", "atom": "C3", "which_is": "C in BuSH, bonded to 2 H and 2 C", "atoms_like_it_with_itself": 2, "bond_lengths_ang": {"H": [1.1, 1.1], "C": [1.52, 1.52]}, "height_over_the_clean_face's_outermost_heavy_atom_ang": 1.9, "binding_energy_eV": {"r²SCAN": 289.89, "HSE06": 289.93, "PBEsol": 289.88}, "shifts": [{"from": "free BuSH's C bonded to 2 H and 2 C (the mean of 2 such atoms, at 290.67 eV in r²SCAN)", "eV": {"r²SCAN": -0.78, "HSE06": -0.77, "PBEsol": -0.85}, "initial-state_part_in_r²SCAN_eV": 0.27, "final-state_part_in_r²SCAN_eV": -1.05}], "in_r²SCAN": {"bader_charge_without_and_with_the_hole_e": [0.06, -1.04], "species'_gain_of_bader_electrons_with_the_hole": 0.09, "correction_for_the_hole's_images_already_included_eV": 2.85}}, {"line": "C 1s", "atom": "C4", "which_is": "C in BuSH, bonded to 3 H and C", "atoms_like_it_with_itself": 1, "bond_lengths_ang": {"H": [1.09, 1.09, 1.09], "C": [1.52]}, "height_over_the_clean_face's_outermost_heavy_atom_ang": 2.1, "binding_energy_eV": {"r²SCAN": 289.61, "HSE06": 289.63, "PBEsol": 289.57}, "shifts": [{"from": "free BuSH's C bonded to 3 H and C", "eV": {"r²SCAN": -1.03, "HSE06": -1.02, "PBEsol": -1.1}, "initial-state_part_in_r²SCAN_eV": -0.02, "final-state_part_in_r²SCAN_eV": -1.01}], "in_r²SCAN": {"bader_charge_without_and_with_the_hole_e": [0.03, -1.11], "species'_gain_of_bader_electrons_with_the_hole": 0.07, "correction_for_the_hole's_images_already_included_eV": 2.89}}, {"line": "Hf 4f7/2", "atom": "Hf5", "which_is": "surface Hf bonded to 6 O, and to S of the species", "atoms_like_it_with_itself": 1, "bond_lengths_ang": {"O": [2.04, 2.12, 2.13, 2.14, 2.16, 2.25], "species S": [2.85]}, "height_over_the_clean_face's_outermost_heavy_atom_ang": -1.8, "binding_energy_eV": {"r²SCAN": 21.4, "HSE06": 21.39, "PBEsol": 21.03}, "shifts": [{"from": "the substrate's own line", "eV": {"r²SCAN": 0.07, "HSE06": 0.09, "PBEsol": 0.06}, "initial-state_part_in_r²SCAN_eV": 0.08, "final-state_part_in_r²SCAN_eV": -0.01}], "in_r²SCAN": {"bader_charge_without_and_with_the_hole_e": [2.62, 2.73], "correction_for_the_hole's_images_already_included_eV": 2.36}}], "agreement_of_the_functionals": {"shifts_whose_sign_they_agree_on": 4, "shifts_whose_sign_they_disagree_on": 0, "other_shifts_within_0.1_eV_of_zero_in_one_or_more": 1, "their_mean_span": "0.08 eV, or 11% of the shifts' mean size"}, "clean_face's_top_atoms'_binding_energies_in_r²SCAN_eV": ["Hf bonded to 7 O, 1.9 Å deep: 21.28", "Hf bonded to 7 O, 2.2 Å deep: 21.59", "Hf bonded to 6 O, 1.9 Å deep: 21.52"], "structure": {"about": "In Å, with z along the outward normal. The atoms with lines are numbered, and the rest of the species and the slab's nearest atoms follow.", "cell_ang": [[11.87, 0.0, 0.0], [-4.945, 11.033, 0.0], [0.0, 0.0, 24.0]], "atoms": ["S1 0.00 0.00 0.00", "C2 -0.65 -1.57 0.66", "C3 -2.79 -2.87 0.94", "C4 -4.30 -2.82 1.13", "Hf5 -0.48 0.00 -2.81", "C -2.15 -1.49 0.89", "H -4.56 -2.36 2.08", "H -4.76 -2.24 0.33", "H -4.73 -3.83 1.11", "H -2.57 -3.39 0.00", "H -2.33 -3.47 1.73", "H -2.62 -0.93 0.08", "H -2.36 -0.94 1.82", "H -0.41 -2.35 -0.06", "H -0.11 -1.80 1.58", "H 1.25 -0.49 -0.23", "O 2.42 -1.77 -0.95", "O -0.41 -0.24 -4.84", "O 1.56 0.56 -2.75", "O -1.73 -1.61 -2.19", "O 0.65 -1.83 -2.90", "O -0.90 2.06 -2.35", "O -2.53 0.44 -3.61", "H -4.02 0.26 -1.25", "H -3.11 -5.64 -0.46", "H 3.26 -1.84 -0.49", "H 1.59 -3.46 -1.21", "O -4.54 -0.50 -1.63", "H -2.44 1.74 -0.46", "O -3.91 -5.59 -0.99", "O 1.07 -4.19 -1.61", "Hf -0.62 -3.43 -2.69", "O -3.23 1.78 -1.00", "Hf 2.64 -1.28 -2.94", "O -4.71 -3.13 -2.70", "O -1.55 -5.33 -2.30", "Hf -2.18 0.57 -5.71", "Hf -3.49 -1.55 -3.23", "Hf -2.97 2.40 -2.92", "Hf -3.63 -4.97 -2.92"]}, "run_times": ["the ground state of a slab in VASP, in PBEsol and then r²SCAN and then HSE06, with its answer to a field (141 atoms): 3,807 s on 16 vCPUs (Intel Xeon).", "a core hole of a slab in VASP, in PBEsol and then r²SCAN and then HSE06, 5 runs (141 atoms): 2,636 to 3,569 s each on 16 vCPUs (AMD EPYC)."]}